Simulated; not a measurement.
{"formula": "Sr2CaAu2", "space_group": "P4/mbm", "property": "plasma frequency and Fermi velocity", "method": {"name": "r²SCAN", "program": "The DFT code and BoltzTraP2 26.3.1", "known_error": "In our tests on 28 metals, its plasma frequencies missed the measured ones by 13% in the median and were mostly too high, most of all in the magnets Fe and FeSn, at 1.7 and 2.6 times the measured."}, "notes": ["BoltzTraP2 interpolated the bands from 190 irreducible k-points. The sums over the Fermi surface are at 300 K, without spin–orbit coupling. The plasma frequency is Drude's, unscreened. All electrons are taken to have one mean free path λ, which isn't calculated. Correlations that make electrons heavier are left out."], "values": {"plasma_frequency_eV": 2.95, "rms_fermi_velocity_1e5_m_per_s": 3.78, "resistivity_times_mean_free_path_1e-16_ohm_m2": 23.1}, "structure": {"cell": {"a": 8.223, "c": 4.525}, "sites": [["Sr", "4g", 0.1642, 0.6642, 0], ["Ca", "2b", 0, 0, 0.5], ["Au", "4h", 0.3675, 0.8675, 0.5]], "relaxed_in": "r²SCAN", "starting_structure": "a calculated one from the Alexandria database"}, "ground_state": {"method": "r²SCAN", "program": "dft", "energy_above_hull_meV_per_atom": 16, "magnetic_order": "none"}, "notes_on_the_results": {"notes": ["On their own k-mesh, these sums have 0.71 states per eV and atom at the Fermi level.", "The resistivity times λ is 22.6 × 10⁻¹⁶ Ω m² in the ab plane and 24.2 along c, with a harmonic mean of 23.1."]}, "run_times": {"this_property": ["r²SCAN single point with band energies (10 atoms, 160 k-points, bands at 36 k-points): 17 s on 4 vCPUs (AMD EPYC).", "r²SCAN single point with band energies, 4 runs (10 atoms, 160 k-points): from 11 s (bands at 190 k-points) to 22 s (bands at 320 k-points) on 16 vCPUs (AMD EPYC), summing to 66 s.", "BoltzTraP2, band interpolation and Boltzmann transport, 3 runs (10 atoms, 6 bands): from 3 s (36 irreducible k-points) to 4 s (190 irreducible k-points) on 4 vCPUs (AMD EPYC), summing to 10 s.", "Together these used 19 vCPU-minutes."]}}